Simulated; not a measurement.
{"material": "amorphous SiO₂/largely crystalline HfO₂ with an oxide layer of 75% Pa and 25% Ga", "family": "dipole layers between amorphous silica and largely crystalline hafnia", "design": {"dopant": "Pa", "codopant": "Ga", "share": 25}, "added_cations_1e14_per_cm2": {"Ga": 1.81, "Pa": 5.44}, "method": "Learned potentials made this structure. NEP89 quenched the two films, and PET-MAD relaxed them, and then, with every mass set to 25 u, melted the middle of the stack at 5000 K, held it at 3200 K for 4.5 ps, cooled it to 1400 K in 9 ps and then to 100 K, and relaxed it. r²SCAN at 500 eV (PAW, Γ point, dipole correction) then relaxed it for up to 12 steps, towards 0.12 eV/Å. Atoms tagged 0 stayed where the potentials put them, and those tagged 2 moved as one body. The undoped stacks' and crystalline oxides' values were calculated beforehand in the DFT code, with the same PAW files. A threshold shift is the vacuum step of a blank, which is the same stack with a layer of HfO₂, less this stack's.", "check_against_measurements": "This method missed its check: for six elements, differences between mean shifts were 0.32 V off, where 0.25 was allowed and predicting no change gives 0.44. That supports a large change's direction, and not its size. The other quantities are unchecked. No measured shift was compared for Ga. No measured shift was compared for Pa.", "limits": "There is no silicon channel, gate metal or fixed charge, and the layer was put at the interface by hand. The potentials have no explicit long-range electrostatics. PET-MAD's energies favour large dipoles more than r²SCAN's do, so it probably exaggerates differences between layers. The slab's free faces can set its gap. The melt's height is fixed by an assumed volume for each oxide, which the added thickness mostly repeats.", "note": "This is one small glass. Its step scatters from glass to glass by 0.6 to 1.2 V, depending on the layer, so only the mean of many is a prediction. A state's shares are as the DFT code divides it among the atoms, and another division would give other shares.", "zero_of_the_shifts": "The blank only adds HfO₂ to HfO₂, which should shift nothing, yet its vacuum step lies 0.26 ± 0.05 V from that of the stack with no layer, for an unknown cause. So the zero of these shifts is unsure by about that much, and those from the blank were mostly more negative than the measured ones. This layer's mean shift is negative from the blank and positive from the stack with no layer, so the calculation doesn't show which way it moves a threshold.", "threshold_shift_of_all_cells_V": {"mean": -0.136, "standard_error": 0.065, "cells": 128, "mean_from_the_stack_with_no_layer": 0.129}, "r2SCAN": {"vacuum_step_hafnia_less_silica_eV": -1.775, "slab_gap_eV": 2.781, "highest_filled_state_shares": {"O": 0.95, "Si": 0.02, "Hf": 0.01, "Ga": 0.02, "Pa": 0.0}, "lowest_empty_state_shares": {"O": 0.1, "Si": 0.0, "Hf": 0.0, "Ga": 0.0, "Pa": 0.89}, "threshold_shift_V": 0.777, "largest_force_left_eV_per_angstrom": 0.54, "dopants": {"Ga": {"effective_coordination_number": 4.35, "oxygen_bond_angstrom": 1.9, "share_of_its_oxygens_on_Si": 0.22, "share_of_its_oxygens_on_Hf": 0.67}, "Pa": {"effective_coordination_number": 5.34, "oxygen_bond_angstrom": 2.178, "share_of_its_oxygens_on_Si": 0.31, "share_of_its_oxygens_on_Hf": 0.62}}, "Si_O_Si_bridges": 42, "oxygens_on_one_Si": 13, "O_O_bonds": 0}, "structure_from_the_learned_potentials": {"cell_angstrom": [10.5, 10.5, 30.0], "elements": "O O Si Si Si Si O Si O O O Si O O O O O O O O Si Si Si Si O O O O O O O Si O O O O O O Si O Si O O O Si Si Si Si O O Si Si Si O O O Si O O O O O O Si Si Si O O O O O O Hf O O O Hf O Hf O O Hf Hf O Hf O O O O Hf O Hf Hf O O O O O O O O O O O O O O O O Hf O O Hf Hf O Hf O O O O Hf Hf Hf O Hf Hf Hf Hf O O O O O O Hf O O O O Hf Hf O O Hf Ga Pa O O O O O O O O O O O Pa Pa O Ga O Pa O O Pa O Pa O O", "tags": "01000011111001110101001001000010001001101101101111101111101100010011000011211122222122212221112211222121211111121222211212121221121122211211212111111111111111111111111111", "positions_angstrom": [[1.488, 1.186, 7.219], [3.751, 1.564, 10.029], [5.208, 3.607, 6.563], [2.001, 6.512, 8.784], [0.108, 1.765, 7.913], [2.524, 10.424, 6.993], [8.97, 2.32, 11.13], [0.419, 9.66, 11.689], [3.8, 2.92, 12.13], [5.827, 1.174, 11.456], [7.162, 2.59, 13.25], [10.142, 4.735, 8.213], [2.964, 9.984, 8.512], [10.033, 9.228, 10.378], [4.368, 9.43, 10.466], [1.986, 9.288, 11.599], [0.076, 7.246, 5.419], [9.618, 3.363, 13.306], [6.92, 10.474, 6.431], [7.55, 9.394, 11.29], [5.449, 0.636, 6.765], [6.545, 5.991, 6.704], [4.294, 5.917, 11.857], [3.738, 6.014, 6.428], [5.057, 3.62, 8.179], [5.836, 3.443, 10.354], [7.717, 6.801, 5.949], [5.443, 2.107, 6.086], [2.614, 6.814, 5.595], [1.752, 9.341, 6.061], [2.42, 7.339, 10.065], [5.653, 4.68, 9.242], [9.348, 0.839, 7.404], [1.266, 7.563, 7.788], [8.403, 7.147, 10.25], [9.539, 5.99, 7.393], [3.376, 6.123, 8.013], [8.729, 7.47, 14.678], [8.809, 5.727, 10.97], [9.103, 8.836, 6.534], [4.829, 2.344, 10.998], [0.318, 1.678, 9.469], [10.342, 3.314, 7.433], [0.437, 0.762, 11.891], [8.321, 3.234, 12.314], [9.23, 7.217, 6.348], [2.392, 3.757, 12.219], [0.254, 5.753, 16.556], [4.985, 5.711, 10.376], [9.334, 4.796, 9.671], [0.066, 2.042, 11.008], [4.172, 0.146, 9.39], [3.183, 8.41, 11.013], [7.788, 4.627, 11.624], [9.525, 6.124, 12.441], [6.074, 8.208, 13.805], [9.088, 6.001, 14.055], [7.96, 9.428, 8.628], [1.145, 3.204, 11.36], [10.295, 9.022, 13.019], [6.523, 4.466, 6.137], [3.907, 4.44, 6.0], [3.986, 0.092, 6.246], [8.465, 8.802, 10.101], [1.427, 7.761, 6.171], [8.323, 10.082, 7.202], [5.029, 5.473, 13.246], [4.017, 7.516, 12.059], [5.176, 6.732, 6.238], [1.083, 5.178, 8.824], [6.45, 5.825, 8.355], [5.37, 0.556, 8.385], [7.315, 1.535, 20.391], [0.278, 8.612, 19.449], [7.466, 4.257, 22.758], [6.107, 7.864, 16.81], [5.656, 4.158, 18.377], [9.212, 9.712, 16.984], [7.466, 8.038, 24.137], [0.471, 6.792, 22.556], [3.966, 4.263, 22.768], [5.716, 5.374, 23.042], [3.964, 8.041, 24.143], [7.692, 5.188, 14.457], [5.716, 0.13, 23.05], [0.466, 4.262, 22.768], [9.216, 1.492, 24.53], [3.249, 8.495, 17.946], [2.215, 1.497, 24.537], [3.966, 2.793, 24.161], [5.716, 1.494, 24.528], [0.693, 6.888, 20.382], [2.078, 9.644, 19.295], [2.251, 5.511, 20.915], [2.216, 9.189, 24.574], [2.216, 3.942, 24.581], [4.091, 5.488, 18.913], [2.276, 2.11, 15.59], [9.212, 3.938, 24.579], [0.469, 9.516, 22.758], [3.958, 1.544, 22.574], [3.719, 3.423, 17.639], [2.214, 6.747, 24.521], [3.854, 0.269, 18.973], [7.464, 1.54, 22.572], [9.178, 0.442, 20.835], [8.147, 8.22, 19.493], [5.664, 5.663, 21.027], [8.798, 2.885, 20.078], [4.006, 6.764, 20.445], [5.603, 2.772, 19.922], [3.954, 6.792, 22.557], [0.24, 2.844, 14.851], [0.468, 8.039, 24.142], [5.718, 9.185, 24.569], [2.216, 0.135, 23.055], [7.466, 9.512, 22.751], [4.396, 0.092, 13.584], [1.246, 6.131, 18.696], [3.964, 9.516, 22.758], [3.492, 0.488, 15.259], [0.466, 2.792, 24.162], [3.994, 1.563, 20.484], [9.217, 6.742, 24.51], [0.381, 1.947, 20.334], [9.216, 5.373, 23.042], [2.216, 5.379, 23.046], [9.178, 9.808, 18.957], [5.676, 0.404, 21.014], [5.719, 3.939, 24.58], [0.379, 3.618, 19.165], [2.189, 0.368, 20.954], [5.714, 6.745, 24.508], [0.468, 1.544, 22.575], [7.466, 2.79, 24.158], [4.999, 0.02, 16.466], [9.098, 2.925, 15.991], [9.215, 9.183, 24.567], [0.535, 0.596, 18.896], [7.348, 6.688, 20.363], [9.217, 0.129, 23.051], [2.457, 8.119, 20.582], [7.464, 6.786, 22.554], [2.245, 4.401, 18.846], [2.549, 7.827, 16.293], [7.129, 2.95, 15.404], [10.498, 0.9, 14.761], [0.784, 7.279, 16.335], [1.488, 4.583, 16.672], [4.902, 2.566, 15.054], [2.317, 9.46, 15.482], [9.315, 5.811, 20.686], [7.305, 5.173, 19.011], [7.754, 0.014, 14.414], [3.65, 6.483, 15.605], [9.499, 5.412, 17.501], [6.74, 2.744, 17.405], [5.464, 9.367, 18.097], [3.446, 3.982, 15.57], [2.425, 2.812, 20.2], [9.177, 4.49, 19.077], [7.294, 0.263, 18.836], [5.866, 6.618, 15.009], [10.279, 5.325, 14.981], [1.949, 3.828, 13.784], [6.307, 10.171, 12.847], [5.534, 7.96, 19.822], [9.641, 9.48, 14.977], [5.677, 4.824, 16.315], [2.814, 5.23, 11.736]]}, "structure_after_r2SCAN": {"cell_angstrom": [10.5, 10.5, 30.0], "elements": "O O Si Si Si Si O Si O O O Si O O O O O O O O Si Si Si Si O O O O O O O Si O O O O O O Si O Si O O O Si Si Si Si O O Si Si Si O O O Si O O O O O O Si Si Si O O O O O O Hf O O O Hf O Hf O O Hf Hf O Hf O O O O Hf O Hf Hf O O O O O O O O O O O O O O O O Hf O O Hf Hf O Hf O O O O Hf Hf Hf O Hf Hf Hf Hf O O O O O O Hf O O O O Hf Hf O O Hf Ga Pa O O O O O O O O O O O Pa Pa O Ga O Pa O O Pa O Pa O O", "tags": "01000011111001110101001001000010001001101101101111101111101100010011000011211122222122212221112211222121211111121222211212121221121122211211212111111111111111111111111111", "positions_angstrom": [[1.488, 1.186, 7.219], [3.76, 1.564, 10.038], [5.208, 3.607, 6.563], [2.001, 6.512, 8.784], [0.108, 1.765, 7.913], [2.524, 10.424, 6.993], [9.026, 2.38, 11.202], [0.535, 9.575, 11.475], [3.897, 2.92, 12.125], [5.901, 1.192, 11.372], [7.302, 2.593, 13.365], [10.142, 4.735, 8.213], [2.964, 9.984, 8.512], [10.059, 9.113, 10.263], [4.488, 9.383, 10.378], [2.132, 9.488, 11.29], [0.076, 7.246, 5.419], [9.721, 3.453, 13.382], [6.92, 10.474, 6.431], [7.582, 9.437, 11.265], [5.449, 0.636, 6.765], [6.545, 5.991, 6.704], [4.32, 5.923, 11.867], [3.738, 6.014, 6.428], [5.057, 3.62, 8.179], [5.883, 3.451, 10.334], [7.717, 6.801, 5.949], [5.443, 2.107, 6.086], [2.614, 6.814, 5.595], [1.752, 9.341, 6.061], [2.429, 7.326, 10.068], [5.653, 4.68, 9.242], [9.348, 0.839, 7.404], [1.266, 7.563, 7.788], [8.323, 7.134, 10.215], [9.539, 5.99, 7.393], [3.376, 6.123, 8.013], [8.786, 7.592, 14.437], [8.805, 5.728, 10.906], [9.103, 8.836, 6.534], [4.876, 2.348, 10.952], [0.304, 1.658, 9.473], [10.342, 3.314, 7.433], [0.288, 0.629, 11.85], [8.427, 3.292, 12.398], [9.23, 7.217, 6.348], [2.479, 3.736, 12.147], [0.654, 6.206, 16.238], [5.063, 5.726, 10.41], [9.305, 4.777, 9.644], [0.086, 1.981, 11.019], [4.172, 0.146, 9.39], [3.272, 8.417, 10.919], [7.833, 4.644, 11.676], [9.647, 6.152, 12.271], [6.092, 8.409, 13.644], [9.311, 6.136, 13.893], [7.96, 9.428, 8.628], [1.226, 3.068, 11.402], [10.736, 8.753, 12.832], [6.523, 4.466, 6.137], [3.907, 4.44, 6.0], [3.986, 0.092, 6.246], [8.446, 8.785, 10.076], [1.427, 7.761, 6.171], [8.323, 10.082, 7.202], [4.988, 5.477, 13.308], [3.982, 7.514, 12.046], [5.176, 6.732, 6.238], [1.083, 5.178, 8.824], [6.45, 5.825, 8.355], [5.37, 0.556, 8.385], [7.474, 2.209, 19.55], [0.508, 9.047, 18.509], [7.631, 4.736, 21.941], [6.4, 8.089, 16.702], [5.793, 4.795, 18.305], [9.246, 9.984, 16.384], [7.632, 8.517, 23.32], [0.636, 7.27, 21.738], [4.131, 4.742, 21.95], [5.882, 5.853, 22.224], [4.129, 8.52, 23.326], [7.96, 5.247, 14.396], [5.882, 0.609, 22.232], [0.631, 4.741, 21.95], [9.381, 1.971, 23.712], [3.819, 8.634, 17.855], [2.38, 1.976, 23.72], [4.131, 3.272, 23.344], [5.881, 1.973, 23.71], [0.841, 7.439, 19.622], [2.331, 10.138, 18.427], [2.393, 6.06, 20.127], [2.381, 9.668, 23.757], [2.381, 4.421, 23.763], [4.161, 6.037, 18.18], [2.642, 2.451, 15.584], [9.378, 4.416, 23.762], [0.634, 9.995, 21.94], [4.124, 2.023, 21.757], [4.016, 3.648, 17.604], [2.38, 7.226, 23.703], [4.028, 0.834, 18.008], [7.63, 2.018, 21.755], [9.406, 0.954, 20.091], [8.243, 8.852, 18.82], [5.798, 6.061, 20.104], [9.078, 3.455, 19.626], [4.092, 7.441, 19.608], [5.746, 3.383, 19.756], [4.119, 7.271, 21.74], [0.512, 2.96, 14.827], [0.633, 8.518, 23.325], [5.883, 9.664, 23.752], [2.381, 0.614, 22.238], [7.631, 9.991, 21.934], [4.543, 0.316, 13.694], [1.427, 6.592, 17.918], [4.13, 9.996, 21.94], [3.968, 0.887, 15.439], [0.631, 3.271, 23.344], [4.123, 2.109, 19.598], [9.382, 7.221, 23.692], [0.537, 2.422, 19.638], [9.381, 5.852, 22.224], [2.381, 5.858, 22.229], [9.491, 10.355, 18.294], [5.835, 0.84, 20.039], [5.884, 4.418, 23.763], [0.556, 4.05, 18.428], [2.432, 0.815, 20.097], [5.879, 7.224, 23.69], [0.633, 2.023, 21.757], [7.631, 3.269, 23.34], [5.814, 0.272, 16.102], [9.352, 3.066, 16.045], [9.38, 9.662, 23.75], [0.732, 1.098, 18.127], [7.529, 7.24, 19.656], [9.383, 0.608, 22.233], [2.473, 8.669, 19.951], [7.63, 7.265, 21.736], [2.443, 4.814, 18.402], [2.971, 8.111, 16.175], [7.413, 3.31, 15.475], [10.95, 1.061, 14.606], [1.176, 7.715, 15.733], [1.885, 4.963, 16.254], [5.193, 2.759, 15.137], [2.666, 9.966, 16.074], [9.511, 6.353, 19.979], [7.584, 5.716, 18.351], [8.349, -0.059, 13.85], [4.039, 6.834, 15.422], [9.733, 5.966, 16.977], [7.042, 3.225, 17.587], [6.048, 9.86, 17.902], [3.767, 4.29, 15.314], [2.486, 3.314, 19.797], [9.365, 4.96, 18.464], [7.676, 0.838, 18.102], [6.252, 6.933, 14.93], [10.63, 5.64, 14.697], [2.106, 3.922, 13.708], [6.522, 10.402, 12.859], [5.821, 8.534, 19.611], [10.116, 9.533, 14.642], [5.926, 5.04, 16.091], [2.871, 5.19, 11.606]]}, "run_times": ["melt and quench of 2 cells with the learned potential PET-MAD, 64 runs (170 atoms): 2,707 to 6,638 s each on 4 vCPUs (AMD EPYC, Intel Xeon).", "r²SCAN relaxation, 128 runs (170 atoms): 291 to 1,567 s each on 16 vCPUs (AMD EPYC, Intel Xeon).", "HSE06 single point, 4 runs (170 atoms): 476 to 1,054 s each on 16 vCPUs (AMD EPYC, Intel Xeon)."]}